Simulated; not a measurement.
{"formula": "Mg2RuO4", "space_group": "P4_122", "property": "lattice thermal conductivity", "of": {"temperature_K": 300}, "method": {"name": "the phonons' Boltzmann equation with three-phonon, four-phonon and isotope scattering but none by spins, and wave-like tunnelling between branches, on forces from r²SCAN", "program": "The DFT code, phono3py 4.13 and FourPhonon 1.3, with our own scripts for the force constants", "known_error": "Our test against measurement left out runs that failed such a check."}, "notes": ["Those differ slightly, which adds to the error of any difference between the runs, and can by itself fail a check.", "The crystal is taken as perfectly ordered, and any mixing of its elements on one kind of site, as in a solid solution, would usually lower the conductivity, and greatly if their masses differ widely.", "The forces are those of the antiferromagnetic state that was calculated, at 0 K. Heat that the spins carry is left out, and so is their scattering of phonons. That scattering would lower the lattice's part, above all where the spins are disordered. In our test at 300 K, MnF₂, MnO and MnTe, and NiO and Fe₂O₃ with a U, came out at 0.7 to 1.4 times their measured conductivities, but Cr₂O₃ at 3.4 times.", "An element's sites are numbered in the order in which the structure lists them.", "Wavevectors q are in the reciprocal axes of the conventional cell.", "The remaining notes are on the crystal's structure and ground state.", "r²SCAN can choose the wrong magnetic order, or give one to a crystal that really has none."], "caution": "Some of these results are doubtful; see the notes after them.", "structure": {"cell": {"a": 6.006, "c": 8.396}, "sites": [["Mg", "4a", 0, 0.2555, 0], ["Mg", "4c", 0.2374, 0.2374, 0.375], ["Ru", "4b", 0.5, 0.2623, 0], ["O", "8d", 0.0352, 0.2616, 0.7546], ["O", "8d", 0.2539, 0.4932, 0.993]], "relaxed_in": "r²SCAN", "starting_structure": "a calculated one from the Alexandria database"}, "values": {"conductivity_W_per_m_K": null}, "ground_state": {"method": "r²SCAN", "program": "dft", "energy_above_hull_meV_per_atom": 35, "magnetic_order": "antiferromagnetic"}, "notes_on_the_results": {"notes": ["The conductivity isn't settled, since the fitted force constants miss the harmonic forces by 59.2%, where the limit is 5%. That is a failure of the fit, which in a magnet or a metal can come of the electrons changing their state as the atoms move.", "The fitted force constants miss the cubic forces by 25.6%, where the limit is 25%. That is a failure of the fit, which in a magnet or a metal can come of the electrons changing their state as the atoms move. Its phonons' widths are on average 93.2% of their frequencies, counting none as over 100%, where we trust this perturbation theory only up to 8%. Without four-phonon scattering, whose calculated rates are unsure once they are so high, the mean width would be 53.7%. The solution itself came to 0.31 W/(m K), as a mean over directions. That and the figures below may be far off, and count as no values. In our tests, crystals that were too anharmonic mostly came out at 0.4 to 0.9 times their measured conductivities, but CuI at 4 times. The force constants were fitted to the forces in 26 randomly displaced supercells, with Born charges found by perturbation theory with PBEsol+U, on the crystal as relaxed in that, with a U of 3.5 eV on Ru.", "By direction, the solution came to 0.31 W/(m K) in the plane of a and b, and 0.31 along c.", "The heat capacity is 3.13 MJ/(m³ K). In displacements as large as classical thermal motion's, the cubic forces are 16% of the harmonic ones. The strongest bonds set that figure, which says little of a loosely held atom. Over all the modes, most of which carry little heat, the phonons' widths are on average 93.2% of their frequencies, and would be 53.7% without four-phonon scattering. Four-phonon collisions make 65% of the scattering of those that carry the heat.", "Half of the heat is carried by phonons below 55 cm⁻¹, and nine tenths below 256, in a spectrum that reaches 666 and whose widest gap runs from 365 to 399. Half is carried by free paths of over 0.53 nm, in modes that hold 0.37% of the heat capacity. Half is carried by phonons that are faster than 3.4 km/s, and half by those that live longer than 0.15 ps. These medians follow whichever modes still carry the heat, so more scattering can raise them.", "By frequency, in steps of 100 cm⁻¹ from zero, the shares of the heat are 86, 3, 1, 1, 3 and 3%, with 3% above 600. By branch, counted from the lowest at each wavevector, the first 6 carry 32, 30, 22, 3, 1 and 1%, and the other 78 together 11%.", "These are the 8 modes with the largest shares of the heat on this mesh of 245 wavevectors, each with its number of equivalent wavevectors, its frequency, speed and lifetime, and their joint share: branch 2 at q = (1/7, 0, 0), ×4, 32 cm⁻¹, 3.9 km/s, 0.36 ps, 6.2%; branch 2 at q = (1/7, 0, 1/5), ×8, 45 cm⁻¹, 3.6 km/s, 0.24 ps, 6.0%; branch 3 at q = (1/7, 0, 1/5), ×8, 55 cm⁻¹, 4.4 km/s, 0.16 ps, 5.8%; branch 1 at q = (1/7, 0, 0), ×4, 30 cm⁻¹, 3.6 km/s, 0.36 ps, 5.2%; branch 1 at q = (1/7, 0, 1/5), ×8, 42 cm⁻¹, 3.5 km/s, 0.21 ps, 5.0%; branch 3 at q = (1/7, 0, 0), ×4, 41 cm⁻¹, 4.9 km/s, 0.16 ps, 4.3%; branch 2 at q = (1/7, 1/7, 1/5), ×8, 54 cm⁻¹, 3.4 km/s, 0.18 ps, 3.5%; branch 3 at q = (0, 0, 1/5), ×2, 38 cm⁻¹, 4.7 km/s, 0.29 ps, 3.5%. The modes nearest Γ also stand for the longer waves that the mesh misses, so their shares, and those of the lowest frequencies, depend on the mesh. The four-phonon rates are sampled at random, so the lifetime and share of a mode that is scattered mostly that way can be far off.", "It would be 34% higher without four-phonon scattering, the same with one isotope of each element, and the same by relaxation times. Tunnelling between modes gives 88% of it, or 0.27 W/(m K), which is left out of the shares of the heat above. Our own correction for the longest sound waves, which phono3py's mesh samples poorly, gives 2% of the conductivity. In grains of 100 nm, whose walls scatter every phonon, it is 0.31 W/(m K), or 100% as much. Of the heat in those grains, tunnelling aside, half is carried below 55 cm⁻¹ and nine tenths below 258, and the lowest three branches carry 83%. Tunnelling isn't calculated again for the mean values without four-phonon scattering, with one isotope of each element and in grains, but is held at 0.27 W/(m K).", "By the fitted force constants, the lowest optical mode at Γ is 115 cm⁻¹, moving the atoms mostly perpendicular to c, with 54% of its kinetic energy on Ru, 28% on O (19% on O2) and 18% on Mg (15% on Mg1); and the lowest mode of the waves that double the cell, at Z, is 70 cm⁻¹, moving the atoms mostly perpendicular to c, with 52% of its kinetic energy on Ru, 29% on O (16% on O2 and 13% on O1) and 19% on Mg (12% on Mg1).", "At 300 K its phonons are strongly damped. Heat then also shifts their frequencies, which is left out, and can change the value by a third or more.", "A separate calculation of its harmonic spectrum, by frozen waves, found no imaginary mode at its own wavevectors.", "The remaining notes are on the crystal's structure and ground state.", "Without a U, the gap in r²SCAN of a compound with moments on an open d shell can be several times too narrow.", "The ground state leaves out spin–orbit coupling, which is strong on Ru, and can change or remove the moments, and with them the order and any gap."]}, "run_times": {"this_property": ["Drawing of randomly displaced supercells: 4 s on 4 vCPUs (Intel Xeon).", "r²SCAN single point, 30 runs (spin-polarised): from 97 s (224 atoms, 2 k-points) to 14 min (280 atoms, 2×2×2 k-mesh) on 16 vCPUs (AMD EPYC), summing to 2.3 h.", "PBEsol+U single point, 3 runs (56 atoms, 3×3×3 k-mesh, spin-polarised): 1.9 to 2.2 min each on 4 vCPUs (AMD EPYC), summing to 6.2 min.", "PBEsol+U search for the lowest filling of the orbitals, 2 runs (56 atoms, 4 k-points, spin-polarised, light settings): 4.3 to 6.5 min each on 16 vCPUs (AMD EPYC).", "PBEsol+U single point, 3 runs (56 atoms, 3×3×3 k-mesh, spin-polarised): 60 s to 2.5 min each on 4 vCPUs (AMD EPYC), summing to 5.9 min.", "PBEsol+U single point, 2 runs (56 atoms, 3×3×3 k-mesh, spin-polarised): 22 to 23 s each on 16 vCPUs (AMD EPYC).", "PBEsol+U relaxation, 4 runs (56 atoms, spin-polarised): from 37 s (3×3×3 k-mesh, 2 steps) to 66 s (3×3×3 k-mesh, 6 steps) on 16 vCPUs (AMD EPYC), summing to 3.6 min.", "PBEsol+U single point with band energies, 2 runs (56 atoms, 96 k-points, spin-polarised): 60 s (bands at 8 k-points) and 99 s (bands at 32 k-points) on 16 vCPUs (AMD EPYC).", "PBEsol+U DFPT permittivity and Born charges with their ground state (56 atoms, 36 k-points, 144-point k-mesh for the field's response in a reduced basis, spin-polarised): 15 min on 32 vCPUs (AMD EPYC).", "phono3py and FourPhonon, phonon Boltzmann transport with three-phonon scattering and randomly sampled four-phonon processes, after a fit of force constants to given forces (28 atoms, 245 three-phonon q-points): 5.0 min on 16 vCPUs (Intel Xeon).", "Together these used 52 vCPU-hours."]}}